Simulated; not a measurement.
{"formula": "Rb3AuI2", "space_group": "Immm", "property": "band gap", "method": {"name": "HSE06, without phonons or spin–orbit coupling, but for the values that name the coupling", "program": "dft", "known_error": "In our tests on 150 semiconductors to which it gave 1 to 4 eV, HSE06 missed the measured gap by 0.3 eV on average, and was up to about 1 eV too narrow in ionic ones."}, "notes": ["The change that spin–orbit coupling makes to the gap is from HSE06 made self-consistent with it.", "Coordinates of k are in the reciprocal axes of the conventional cell."], "structure": {"cell": {"a": 5.057, "b": 7.183, "c": 15.192}, "sites": [["Rb", "2a", 0, 0, 0], ["Rb", "4i", 0, 0, 0.3428], ["Au", "2d", 0.5, 0, 0.5], ["I", "4j", 0.5, 0, 0.1698]], "relaxed_in": "r²SCAN+rVV10", "starting_structure": "a calculated one, made by putting other elements into a structure from the Materials Project or the Crystallography Open Database and relaxing it with the learned potential PET-OMat"}, "values": {"band_gap_eV": 3.95, "gap_type": "indirect, but nearly direct", "valence_top_at": "zone-boundary point k = (0.5, 0.5, 0.5)", "conduction_bottom_at": "zone-boundary point k = (0, 0.5, 0.5)", "least_direct_gap_eV": 3.98, "least_direct_gap_at": "zone-boundary point k = (0.5, 0.5, 0)", "band_gap_with_spin_orbit_eV": 3.91, "gap_type_with_spin_orbit": "direct, or nearly so", "least_direct_gap_with_spin_orbit_eV": 3.91}, "ground_state": {"method": "r²SCAN+rVV10", "program": "dft", "energy_above_hull_meV_per_atom": 45, "band_gap_eV": 3.73, "band_gap_with_spin_orbit_eV": 3.64, "magnetic_order": "none"}, "run_times": {"this_property": ["HSE06 single point with band energies, 2 runs (6 atoms): 9 s (16 k-points, bands at 2 k-points) and 15 s (32 k-points, bands at 3 k-points) on 16 vCPUs (Intel Xeon).", "HSE06+SOC single point with band energies (6 atoms, 16 k-points, bands at 2 k-points): 61 s on 16 vCPUs (Intel Xeon).", "Together these used 23 vCPU-minutes."]}}